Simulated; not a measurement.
{"material": "amorphous SiO₂/largely crystalline HfO₂ with an oxide layer of 75% Nb and 25% Al", "family": "dipole layers between amorphous silica and largely crystalline hafnia", "design": {"dopant": "Nb", "codopant": "Al", "share": 25}, "added_cations_1e14_per_cm2": {"Al": 1.81, "Nb": 5.44}, "method": "Learned potentials made this structure. NEP89 quenched the two films, and PET-MAD relaxed them, and then, with every mass set to 25 u, melted the middle of the stack at 5000 K, held it at 3200 K for 4.5 ps, cooled it to 1400 K in 9 ps and then to 100 K, and relaxed it. r²SCAN at 500 eV (PAW, Γ point, dipole correction) then relaxed it for up to 12 steps, towards 0.12 eV/Å. Atoms tagged 0 stayed where the potentials put them, and those tagged 2 moved as one body. The undoped stacks' and crystalline oxides' values were calculated beforehand in the DFT code, with the same PAW files. A threshold shift is the vacuum step of a blank, which is the same stack with a layer of HfO₂, less this stack's.", "check_against_measurements": "This method missed its check: for six elements, differences between mean shifts were 0.32 V off, where 0.25 was allowed and predicting no change gives 0.44. That supports a large change's direction, and not its size. The other quantities are unchecked. Measured with Al alone, in other stacks: +40 mV for each 10¹⁴/cm² (Suarez-Segovia et al., IEEE Electron Device Letters), and +0.12 V for 0.56 nm of its oxide (Zheng et al., IEEE Transactions on Electron Devices, 2022). No measured shift was compared for Nb.", "limits": "There is no silicon channel, gate metal or fixed charge, and the layer was put at the interface by hand. The potentials have no explicit long-range electrostatics. PET-MAD's energies favour large dipoles more than r²SCAN's do, so it probably exaggerates differences between layers. The slab's free faces can set its gap. The melt's height is fixed by an assumed volume for each oxide, which the added thickness mostly repeats.", "note": "This is one small glass. Its step scatters from glass to glass by 0.6 to 1.2 V, depending on the layer, so only the mean of many is a prediction. A state's shares are as the DFT code divides it among the atoms, and another division would give other shares.", "zero_of_the_shifts": "The blank only adds HfO₂ to HfO₂, which should shift nothing, yet its vacuum step lies 0.26 ± 0.05 V from that of the stack with no layer, for an unknown cause. So the zero of these shifts is unsure by about that much, and those from the blank were mostly more negative than the measured ones. This layer's mean shift is negative from the blank and positive from the stack with no layer, so the calculation doesn't show which way it moves a threshold.", "threshold_shift_of_all_cells_V": {"mean": -0.023, "standard_error": 0.067, "cells": 127, "mean_from_the_stack_with_no_layer": 0.238}, "r2SCAN": {"vacuum_step_hafnia_less_silica_eV": -2.051, "slab_gap_eV": 3.214, "highest_filled_state_shares": {"O": 0.96, "Si": 0.03, "Hf": 0.01, "Al": 0.0, "Nb": 0.0}, "lowest_empty_state_shares": {"O": 0.31, "Si": 0.0, "Hf": 0.03, "Al": 0.0, "Nb": 0.66}, "threshold_shift_V": 0.526, "largest_force_left_eV_per_angstrom": 0.093, "dopants": {"Al": {"effective_coordination_number": 4.39, "oxygen_bond_angstrom": 1.798, "share_of_its_oxygens_on_Si": 0.0, "share_of_its_oxygens_on_Hf": 0.78}, "Nb": {"effective_coordination_number": 4.85, "oxygen_bond_angstrom": 1.928, "share_of_its_oxygens_on_Si": 0.12, "share_of_its_oxygens_on_Hf": 0.68}}, "Si_O_Si_bridges": 44, "oxygens_on_one_Si": 8, "O_O_bonds": 0}, "structure_from_the_learned_potentials": {"cell_angstrom": [10.5, 10.5, 29.0], "elements": "O Si Si O O O Si O O O O Si O Si Si O Si Si O O O Si Si O O O O O O O O O Si O O O Si Si O O O Si O O O O Si O Si O Si O O O O Si O O Si Si O O Si Si O O Si O Si O O O Hf O O Hf O O Hf O O O Hf Hf Hf O O Hf O O Hf O O Hf O O O Hf O O O O O O Hf Hf O O O O O O O O O O O Hf Hf O O O O O O Hf Hf O O Hf O O Hf Hf Hf O O O O Hf O Hf Hf Hf Al O O Al Nb O O O O Nb O O O O O Nb O Nb O O O O Nb O O Nb", "tags": "11011110011110101111101110110111100101000000001100000110011111001001000012212211222112212211122211111112211121121222122111212212221122222111122111111111111111111111111111", "positions_angstrom": [[1.737, 2.604, 9.266], [1.981, 8.279, 9.181], [0.545, 3.571, 8.641], [9.892, 1.64, 13.164], [10.28, 4.258, 9.873], [7.778, 2.564, 11.844], [4.144, 4.294, 12.332], [4.433, 6.752, 5.054], [5.133, 9.379, 5.55], [8.134, 9.305, 10.054], [4.864, 5.509, 9.281], [9.528, 5.492, 10.599], [7.945, 0.039, 12.357], [8.955, 9.348, 6.69], [6.69, 7.708, 13.804], [5.259, 4.156, 5.11], [0.408, 7.782, 11.761], [8.112, 9.069, 11.675], [1.464, 7.903, 12.929], [4.522, 2.103, 9.303], [8.336, 5.063, 11.611], [8.358, 6.497, 7.944], [3.786, 10.049, 10.835], [5.764, 4.203, 12.104], [3.336, 3.605, 11.105], [4.256, 7.725, 7.491], [8.931, 6.488, 9.454], [0.126, 6.211, 11.501], [6.817, 6.023, 7.868], [5.168, 7.9, 14.238], [9.542, 8.523, 12.17], [6.979, 8.039, 12.227], [5.654, 0.908, 9.146], [9.848, 2.943, 7.666], [9.446, 10.3, 7.904], [3.793, 9.091, 12.104], [4.066, 5.213, 5.488], [3.106, 2.327, 10.142], [5.896, 3.523, 7.52], [5.955, 1.586, 5.595], [10.474, 4.151, 5.377], [6.244, 3.152, 5.974], [1.408, 8.662, 7.727], [2.59, 8.597, 5.487], [10.284, 9.016, 5.765], [8.441, 7.936, 7.264], [7.165, 3.97, 11.364], [9.49, 1.017, 10.466], [6.064, 0.06, 6.208], [7.864, 3.404, 5.788], [1.165, 8.214, 6.194], [2.559, 4.74, 5.04], [1.379, 4.453, 7.543], [7.283, 1.136, 9.126], [2.954, 0.955, 11.018], [1.242, 4.994, 5.992], [0.971, 6.608, 6.023], [2.552, 6.737, 9.127], [8.809, 1.34, 11.937], [8.625, 0.194, 9.315], [5.317, 10.422, 10.39], [6.973, 4.023, 9.752], [9.262, 3.897, 6.452], [3.867, 6.323, 8.281], [3.154, 9.312, 9.538], [5.434, 0.229, 7.708], [4.122, 8.143, 5.893], [0.86, 8.403, 10.323], [6.134, 4.733, 8.581], [9.126, 5.378, 7.094], [7.634, 10.082, 6.051], [3.843, 5.244, 7.087], [3.395, 7.587, 13.315], [5.592, 7.724, 22.143], [5.591, 10.448, 21.95], [9.073, 0.03, 19.75], [9.091, 7.724, 22.142], [7.343, 5.238, 23.904], [3.857, 7.721, 18.781], [0.336, 0.996, 20.409], [9.094, 10.447, 21.95], [0.341, 2.797, 23.954], [9.091, 3.945, 23.531], [9.24, 5.159, 19.883], [0.519, 2.841, 17.732], [3.84, 5.238, 23.905], [9.09, 2.473, 22.142], [3.127, 3.764, 15.499], [3.841, 8.046, 23.957], [7.341, 2.796, 23.96], [7.317, 7.649, 18.746], [3.748, 9.106, 20.188], [0.52, 6.41, 20.329], [9.093, 9.194, 23.533], [0.342, 8.046, 23.956], [0.342, 10.489, 23.907], [2.6, 7.851, 15.343], [2.127, 5.062, 19.741], [2.472, 3.858, 17.946], [9.75, 6.885, 15.239], [7.295, 6.262, 20.325], [9.24, 6.771, 18.679], [7.429, 9.104, 20.136], [0.34, 5.239, 23.905], [2.092, 3.944, 23.531], [7.66, 2.55, 17.626], [5.621, 6.132, 18.282], [10.499, 4.818, 17.124], [7.341, 10.487, 23.907], [3.752, 1.229, 20.307], [1.965, 6.619, 18.285], [9.093, 5.198, 21.947], [4.061, 2.305, 16.562], [2.092, 10.447, 21.95], [5.592, 5.198, 21.948], [5.592, 2.473, 22.144], [7.758, 3.983, 19.291], [5.592, 3.945, 23.531], [7.341, 6.609, 22.431], [5.566, 8.702, 18.417], [0.34, 8.141, 17.02], [0.33, 9.157, 19.605], [2.092, 2.473, 22.142], [1.438, 0.127, 15.072], [3.842, 2.797, 23.957], [3.841, 1.358, 22.433], [5.791, 4.771, 19.765], [7.342, 8.046, 23.958], [2.091, 5.198, 21.948], [2.092, 9.194, 23.532], [9.337, 1.653, 18.46], [3.796, 6.36, 20.256], [0.341, 6.608, 22.43], [5.592, 9.195, 23.533], [0.34, 1.358, 22.432], [2.091, 7.725, 22.14], [3.841, 10.488, 23.908], [6.797, 1.246, 16.506], [3.85, 3.854, 20.025], [1.996, 10.407, 19.812], [1.869, 5.336, 15.144], [7.341, 1.359, 22.433], [3.841, 6.609, 22.43], [5.642, 10.213, 19.878], [0.373, 7.586, 18.83], [6.957, 6.135, 14.299], [1.973, 1.404, 18.355], [5.128, 0.886, 16.541], [8.944, 8.562, 16.099], [3.744, 3.478, 13.689], [7.397, 7.245, 16.717], [4.192, 10.158, 15.732], [5.642, 3.133, 18.491], [0.694, 6.258, 16.208], [4.618, 5.138, 15.895], [9.516, 10.288, 15.512], [1.327, 2.582, 15.757], [0.359, 3.912, 19.568], [2.605, 9.251, 17.982], [3.813, 2.418, 18.657], [7.722, 8.66, 14.639], [10.402, 1.375, 14.977], [3.74, 5.848, 12.505], [9.413, 2.431, 16.189], [4.853, 0.691, 18.271], [7.359, 4.237, 16.497], [2.516, 9.51, 16.091], [7.263, 1.089, 20.165], [8.52, 9.255, 17.857], [6.381, 5.685, 16.045]]}, "structure_after_r2SCAN": {"cell_angstrom": [10.5, 10.5, 29.0], "elements": "O Si Si O O O Si O O O O Si O Si Si O Si Si O O O Si Si O O O O O O O O O Si O O O Si Si O O O Si O O O O Si O Si O Si O O O O Si O O Si Si O O Si Si O O Si O Si O O O Hf O O Hf O O Hf O O O Hf Hf Hf O O Hf O O Hf O O Hf O O O Hf O O O O O O Hf Hf O O O O O O O O O O O Hf Hf O O O O O O Hf Hf O O Hf O O Hf Hf Hf O O O O Hf O Hf Hf Hf Al O O Al Nb O O O O Nb O O O O O Nb O Nb O O O O Nb O O Nb", "tags": "11011110011110101111101110110111100101000000001100000110011111001001000012212211222112212211122211111112211121121222122111212212221122222111122111111111111111111111111111", "positions_angstrom": [[1.728, 2.595, 9.257], [2.003, 8.304, 9.175], [0.545, 3.571, 8.641], [10.006, 1.959, 12.95], [10.294, 4.268, 9.874], [7.747, 2.616, 11.793], [4.182, 4.434, 12.172], [4.433, 6.752, 5.054], [5.133, 9.379, 5.55], [8.175, 9.411, 10.024], [4.863, 5.503, 9.281], [9.573, 5.527, 10.583], [8.145, 0.157, 12.328], [8.955, 9.348, 6.69], [6.689, 7.972, 13.719], [5.259, 4.156, 5.11], [0.423, 7.813, 11.735], [8.166, 9.188, 11.629], [1.464, 7.976, 12.92], [4.517, 2.116, 9.266], [8.386, 5.112, 11.609], [8.358, 6.497, 7.944], [3.801, 10.092, 10.838], [5.799, 4.324, 12.028], [3.362, 3.675, 11.004], [4.256, 7.725, 7.491], [8.962, 6.516, 9.446], [0.192, 6.235, 11.475], [6.817, 6.023, 7.868], [5.178, 8.014, 14.244], [9.519, 8.489, 12.13], [6.921, 8.278, 12.144], [5.656, 0.93, 9.13], [9.848, 2.943, 7.666], [9.446, 10.3, 7.904], [3.791, 9.159, 12.133], [4.066, 5.213, 5.488], [3.111, 2.352, 10.107], [5.896, 3.523, 7.52], [5.955, 1.586, 5.595], [10.474, 4.151, 5.377], [6.244, 3.152, 5.974], [1.408, 8.662, 7.727], [2.59, 8.597, 5.487], [10.284, 9.016, 5.765], [8.441, 7.936, 7.264], [7.204, 4.05, 11.322], [9.526, 1.161, 10.345], [6.064, 0.06, 6.208], [7.864, 3.404, 5.788], [1.165, 8.214, 6.194], [2.559, 4.74, 5.04], [1.379, 4.453, 7.543], [7.278, 1.197, 9.087], [2.976, 1.002, 11.022], [1.242, 4.994, 5.992], [0.971, 6.608, 6.023], [2.562, 6.758, 9.134], [8.884, 1.494, 11.82], [8.635, 0.284, 9.259], [5.334, 10.466, 10.398], [7.036, 4.062, 9.717], [9.262, 3.897, 6.452], [3.867, 6.323, 8.281], [3.177, 9.334, 9.55], [5.434, 0.229, 7.708], [4.122, 8.143, 5.893], [0.876, 8.452, 10.314], [6.134, 4.733, 8.581], [9.126, 5.378, 7.094], [7.634, 10.082, 6.051], [3.843, 5.244, 7.087], [3.395, 7.621, 13.299], [5.753, 8.187, 21.907], [5.751, 10.91, 21.713], [9.257, 0.443, 19.499], [9.252, 8.186, 21.905], [7.504, 5.7, 23.668], [4.002, 8.194, 18.578], [0.498, 1.444, 20.179], [9.255, 10.91, 21.714], [0.502, 3.26, 23.718], [9.252, 4.408, 23.295], [9.384, 5.612, 19.664], [0.66, 3.3, 17.471], [4.001, 5.701, 23.668], [9.25, 2.936, 21.905], [3.206, 4.151, 15.314], [4.001, 8.509, 23.72], [7.502, 3.259, 23.724], [7.486, 8.093, 18.527], [3.912, 9.561, 19.981], [0.677, 6.866, 20.101], [9.254, 9.657, 23.297], [0.503, 8.509, 23.72], [0.503, 10.951, 23.671], [2.662, 8.215, 15.297], [2.285, 5.531, 19.49], [2.635, 4.307, 17.704], [9.893, 7.39, 14.929], [7.443, 6.715, 20.098], [9.402, 7.198, 18.458], [7.597, 9.558, 19.918], [0.501, 5.701, 23.668], [2.253, 4.407, 23.295], [7.773, 2.909, 17.507], [5.791, 6.533, 18.032], [10.809, 5.34, 16.756], [7.502, 10.95, 23.67], [3.887, 1.693, 20.078], [2.151, 7.097, 18.082], [9.254, 5.66, 21.711], [4.205, 2.708, 16.371], [2.253, 10.909, 21.713], [5.753, 5.661, 21.712], [5.753, 2.936, 21.908], [7.909, 4.415, 19.118], [5.753, 4.407, 23.295], [7.502, 7.072, 22.195], [5.727, 9.126, 18.205], [0.464, 8.57, 16.784], [0.485, 9.595, 19.361], [2.253, 2.935, 21.906], [1.506, 0.548, 14.956], [4.002, 3.26, 23.721], [4.002, 1.82, 22.196], [5.934, 5.211, 19.545], [7.503, 8.508, 23.722], [2.251, 5.66, 21.712], [2.253, 9.656, 23.296], [9.52, 2.058, 18.234], [3.978, 6.812, 20.026], [0.501, 7.071, 22.194], [5.753, 9.657, 23.297], [0.501, 1.821, 22.195], [2.252, 8.187, 21.904], [4.002, 10.951, 23.672], [6.929, 1.624, 16.35], [3.986, 4.316, 19.792], [2.144, 10.876, 19.582], [2.144, 5.84, 14.752], [7.501, 1.821, 22.197], [4.002, 7.072, 22.194], [5.809, 10.658, 19.64], [0.527, 8.017, 18.57], [7.114, 6.439, 14.19], [2.1, 1.871, 18.128], [5.257, 1.28, 16.322], [9.014, 8.952, 15.847], [3.79, 3.67, 13.558], [7.593, 7.608, 16.535], [4.303, 10.557, 15.515], [5.793, 3.541, 18.323], [0.914, 6.794, 15.816], [4.753, 5.447, 15.722], [9.547, 10.708, 15.236], [1.441, 3.014, 15.537], [0.496, 4.408, 19.265], [2.733, 9.727, 17.793], [3.951, 2.864, 18.424], [7.676, 9.026, 14.502], [10.468, 1.774, 14.773], [3.802, 5.996, 12.3], [9.533, 2.863, 15.987], [4.954, 1.096, 18.051], [7.494, 4.594, 16.372], [2.629, 9.946, 15.913], [7.411, 1.554, 19.842], [8.679, 9.676, 17.634], [6.495, 6.023, 15.927]]}, "run_times": ["melt and quench of 2 cells with the learned potential PET-MAD, 64 runs (170 atoms): 2,141 to 6,332 s each on 4 vCPUs (AMD EPYC, Intel Xeon).", "r²SCAN relaxation, 128 runs (170 atoms): 119 to 1,205 s each on 16 vCPUs (AMD EPYC, Intel Xeon).", "HSE06 single point, 4 runs (170 atoms): 407 to 812 s each on 16 vCPUs (AMD EPYC)."]}